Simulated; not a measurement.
{"formula": "AgNi2VSe4", "space_group": "P-42m", "property": "magnetic ground state among collinear orders", "method": {"name": "r²SCAN", "program": "dft", "known_error": "On metals of V to Ni other than oxides and halides in our tests, it told rightly whether a magnet has a net moment or is an antiferromagnet in 82 of 96, made strong magnets' net moments 14% too large on average, and gave moments to 13 of 22 that have no magnetic order. Its competing phases and elements may have used any of our builds. Put on one zero, their energies agreed within 0.13 meV per atom in nine of ten, but about one magnetic run in fifty ended in another state."}, "notes": ["The moments are spins alone, and a site's is that within a sphere whose radius is about 0.4 of its atom's shortest bond.", "Plain r²SCAN's moments in the antiferromagnetic metals that we tested were about right where the measured ones are large, but 1 to 2 μB too high where those are about 2 μB or less. Plain r²SCAN also gives moments, small or large, to many metals that have no magnetic order.", "Without a U, r²SCAN can turn an insulating sulfide or selenide with moments into a metal, as r²SCAN did GaV₄S₈ in our tests, though most such metals had no gap in HSE06 either."], "caution": "Some of these results are doubtful; see the notes after them.", "structure": {"cell": {"a": 5.559, "c": 5.961}, "sites": [["Ag", "1a", 0, 0, 0], ["Ni", "2f", 0.5, 0, 0.5], ["V", "1c", 0, 0, 0.5], ["Se", "4n", 0.2532, 0.2532, 0.289]], "relaxed_in": "r²SCAN", "starting_structure": "a calculated one from the Open Quantum Materials Database"}, "values": {"magnetic_order": "antiferromagnetic", "kind_of_order_is_decided_in_this_method": true, "net_moment_μB_per_formula_unit": 0.0, "site_moments_μB": {"Ni": [0.76, -0.76], "V": [0.35, -0.35], "Se": [0.09, -0.09]}, "list_of_orders": [{"order": "the ground state's order (spins opposed in all of the Ni–V pairs at 2.77 Å and all of the Ni–Ni pairs at 5.99 Å)", "energy_meV_per_magnetic_atom": -5.8}, {"order": "spins opposed in all of the Ni–V pairs at 2.77 Å and half of the Ni–Ni pairs at 5.99 Å", "energy_meV_per_magnetic_atom": -1.6}, {"order": "parallel spins (0.2 μB on V)", "energy_meV_per_magnetic_atom": 0}]}, "ground_state": {"method": "r²SCAN", "program": "dft", "energy_above_hull_meV_per_atom": 32}, "notes_on_the_results": {"notes": ["By their coarse meshes of k-points, the list's energies can be several meV off.", "Spins are parallel out to 5.56 Å, and opposed in all of the Ni–Ni pairs at 5.96 Å and in all at 7.14 Å. The spins form alternating (001) layers, 6.0 Å apart.", "This is the lowest state found from nine collinear starts. The list's distances and energies, per Ni, are from rougher runs with fewer k-points, on the structure relaxed from parallel spins. With the two compared states relaxed and with the full k-points, this state lies 8.2 meV per Ni below parallel spins. The list leaves out further states, from +23 up."]}}